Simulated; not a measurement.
{"series": "A monolayer of GeSe", "what_changes": "the strain along y (with x held)", "about": "These values are gathered from the members' own records, and the series may have further members that aren't given here. A pair of members is compared in the methods that have both. The methods disagree on it if two put it in opposite orders, each by more than any stated margin, and it's otherwise too close to tell if one is within that margin. Signs are counted likewise. A percentage is null where the mean size is within the margin. Agreement between methods doesn't show that they're right.", "quantities": [{"quantity": "the size of the polarisation along x, in pC/m", "methods_and_checks": ["Plane-wave PAW DFT in VASP, for free-standing layers with static nuclei, each in its method's own structure. Any values in HSE06 or the RPA are instead single points on the r²SCAN+rVV10 structures. Each layer's type of structure is assumed, and it may never have been made in that form. The layer has two puckered planes, in a rectangular cell of 4 atoms. Its polar shift is the metals' along x (armchair), against the chalcogens that they face across the layer. The barrier is the top of the path over the polar form, with that form's lattice held. A free lattice could instead turn its polar axis by way of the form with the shift along the diagonal, which lies far lower. Polarisations, energies and gaps weren't checked against measurements. r²SCAN+rVV10's polar displacements are 21% off those measured in bulk crystals."], "members": [{"member": "−2% strain", "note": "In r²SCAN+rVV10 and r²SCAN another form lies lower. In PBEsol and LDA its energies are single points with 20×20 k-points, which is finer than in most cases. Its own record lists a doubt.", "r²SCAN+rVV10": 515.0, "r²SCAN": 533.0, "LDA": 294.0, "HSE06": 509.0}, {"member": "0% strain", "note": "In r²SCAN+rVV10 and r²SCAN another form lies lower. In PBEsol and LDA its energies are single points with 20×20 k-points, which is finer than in most cases. Its own record lists a doubt.", "r²SCAN+rVV10": 494.0, "r²SCAN": 513.0, "LDA": 284.0, "HSE06": 489.0}, {"member": "+2% strain", "note": "In r²SCAN+rVV10 and r²SCAN another form lies lower. Its own record lists a doubt.", "r²SCAN+rVV10": 474.0, "r²SCAN": 493.0, "LDA": 276.0, "HSE06": 469.0}, {"member": "+4% strain", "note": "In r²SCAN+rVV10, r²SCAN, PBEsol and LDA another form lies lower. In PBEsol and LDA its path has a deeper well, and so a climb that is greater than the barrier. Its own record lists a doubt.", "r²SCAN+rVV10": 455.0, "r²SCAN": 474.0, "LDA": 268.0, "HSE06": 450.0}], "agreement": {"all methods": {"on_each_member's_sign": {"disagree": 0}, "on_each_pair's_order": {"agree": 6, "disagree": 0}}, "r²SCAN against r²SCAN+rVV10": {"on_each_member's_sign": {"disagree": 0}, "on_each_pair's_order": {"agree": 6, "disagree": 0}, "mean_difference": 18.8, "mean_absolute_difference_as_percent_of_the_mean_size": 3.9, "mean_absolute_difference_in_changes_between_members_as_percent_of_their_mean_size": 1.5}, "LDA against r²SCAN+rVV10": {"on_each_member's_sign": {"disagree": 0}, "on_each_pair's_order": {"agree": 6, "disagree": 0}, "mean_difference": -204.0, "mean_absolute_difference_as_percent_of_the_mean_size": 42.1, "mean_absolute_difference_in_changes_between_members_as_percent_of_their_mean_size": 57.0}, "HSE06 against r²SCAN+rVV10": {"on_each_member's_sign": {"disagree": 0}, "on_each_pair's_order": {"agree": 6, "disagree": 0}, "mean_difference": -5.25, "mean_absolute_difference_as_percent_of_the_mean_size": 1.1, "mean_absolute_difference_in_changes_between_members_as_percent_of_their_mean_size": 1.5}}}, {"quantity": "the barrier to uniform reversal with the lattice held, in meV per cell"}, {"quantity": "the energy with no polar shift over the polar form's, on that form's lattice, in meV per cell", "methods_and_checks": ["Plane-wave PAW DFT in VASP, for free-standing layers with static nuclei, each in its method's own structure. Any values in HSE06 or the RPA are instead single points on the r²SCAN+rVV10 structures. Each layer's type of structure is assumed, and it may never have been made in that form. The layer has two puckered planes, in a rectangular cell of 4 atoms. Its polar shift is the metals' along x (armchair), against the chalcogens that they face across the layer. The barrier is the top of the path over the polar form, with that form's lattice held. A free lattice could instead turn its polar axis by way of the form with the shift along the diagonal, which lies far lower. Polarisations, energies and gaps weren't checked against measurements. r²SCAN+rVV10's polar displacements are 21% off those measured in bulk crystals."], "members": [{"member": "−2% strain", "note": "In r²SCAN+rVV10 and r²SCAN another form lies lower. In PBEsol and LDA its energies are single points with 20×20 k-points, which is finer than in most cases. Its own record lists a doubt.", "r²SCAN+rVV10": 560.25, "r²SCAN": 747.76, "LDA": 23.85, "HSE06": 531.43}, {"member": "0% strain", "note": "In r²SCAN+rVV10 and r²SCAN another form lies lower. In PBEsol and LDA its energies are single points with 20×20 k-points, which is finer than in most cases. Its own record lists a doubt.", "r²SCAN+rVV10": 556.0, "r²SCAN": 737.56, "LDA": 25.92, "HSE06": 518.86}, {"member": "+2% strain", "note": "In r²SCAN+rVV10 and r²SCAN another form lies lower. Its own record lists a doubt.", "r²SCAN+rVV10": 544.44, "r²SCAN": 720.52, "HSE06": 507.01}, {"member": "+4% strain", "note": "In r²SCAN+rVV10, r²SCAN, PBEsol and LDA another form lies lower. In PBEsol and LDA its path has a deeper well, and so a climb that is greater than the barrier. Its own record lists a doubt.", "r²SCAN+rVV10": 533.62, "r²SCAN": 704.06, "HSE06": 495.89}]}, {"quantity": "the polar shift along x, in Å", "methods_and_checks": ["Plane-wave PAW DFT in VASP, for free-standing layers with static nuclei, each in its method's own structure. Any values in HSE06 or the RPA are instead single points on the r²SCAN+rVV10 structures. Each layer's type of structure is assumed, and it may never have been made in that form. The layer has two puckered planes, in a rectangular cell of 4 atoms. Its polar shift is the metals' along x (armchair), against the chalcogens that they face across the layer. The barrier is the top of the path over the polar form, with that form's lattice held. A free lattice could instead turn its polar axis by way of the form with the shift along the diagonal, which lies far lower. Polarisations, energies and gaps weren't checked against measurements. r²SCAN+rVV10's polar displacements are 21% off those measured in bulk crystals."], "members": [{"member": "−2% strain", "note": "In r²SCAN+rVV10 and r²SCAN another form lies lower. In PBEsol and LDA its energies are single points with 20×20 k-points, which is finer than in most cases. Its own record lists a doubt.", "r²SCAN+rVV10": 0.566, "r²SCAN": 0.636, "LDA": 0.221}, {"member": "0% strain", "note": "In r²SCAN+rVV10 and r²SCAN another form lies lower. In PBEsol and LDA its energies are single points with 20×20 k-points, which is finer than in most cases. Its own record lists a doubt.", "r²SCAN+rVV10": 0.577, "r²SCAN": 0.648, "LDA": 0.233}, {"member": "+2% strain", "note": "In r²SCAN+rVV10 and r²SCAN another form lies lower. Its own record lists a doubt.", "r²SCAN+rVV10": 0.588, "r²SCAN": 0.659, "LDA": 0.247}, {"member": "+4% strain", "note": "In r²SCAN+rVV10, r²SCAN, PBEsol and LDA another form lies lower. In PBEsol and LDA its path has a deeper well, and so a climb that is greater than the barrier. Its own record lists a doubt.", "r²SCAN+rVV10": 0.6, "r²SCAN": 0.671, "LDA": 0.262}], "agreement": {"margin": 0.01, "all methods": {"on_each_member's_sign": {"disagree": 0}, "on_each_pair's_order": {"agree": 6, "disagree": 0}}, "r²SCAN against r²SCAN+rVV10": {"on_each_member's_sign": {"disagree": 0}, "on_each_pair's_order": {"agree": 6, "disagree": 0}, "mean_difference": 0.0708, "mean_absolute_difference_as_percent_of_the_mean_size": 12.1, "mean_absolute_difference_in_changes_between_members_as_percent_of_their_mean_size": 2.7}, "LDA against r²SCAN+rVV10": {"on_each_member's_sign": {"disagree": 0}, "on_each_pair's_order": {"agree": 6, "disagree": 0}, "mean_difference": -0.342, "mean_absolute_difference_as_percent_of_the_mean_size": 58.7, "mean_absolute_difference_in_changes_between_members_as_percent_of_their_mean_size": 21.2}}}, {"quantity": "the gap, in eV", "methods_and_checks": ["Plane-wave PAW DFT in VASP, for free-standing layers with static nuclei, each in its method's own structure. Any values in HSE06 or the RPA are instead single points on the r²SCAN+rVV10 structures. Each layer's type of structure is assumed, and it may never have been made in that form. The layer has two puckered planes, in a rectangular cell of 4 atoms. Its polar shift is the metals' along x (armchair), against the chalcogens that they face across the layer. The barrier is the top of the path over the polar form, with that form's lattice held. A free lattice could instead turn its polar axis by way of the form with the shift along the diagonal, which lies far lower. Polarisations, energies and gaps weren't checked against measurements. r²SCAN+rVV10's polar displacements are 21% off those measured in bulk crystals."], "members": [{"member": "−2% strain", "note": "In r²SCAN+rVV10 and r²SCAN another form lies lower. In PBEsol and LDA its energies are single points with 20×20 k-points, which is finer than in most cases. Its own record lists a doubt.", "r²SCAN+rVV10": 1.4, "r²SCAN": 1.657, "LDA": 0.512, "HSE06": 1.688}, {"member": "0% strain", "note": "In r²SCAN+rVV10 and r²SCAN another form lies lower. In PBEsol and LDA its energies are single points with 20×20 k-points, which is finer than in most cases. Its own record lists a doubt.", "r²SCAN+rVV10": 1.577, "r²SCAN": 1.799, "LDA": 0.807, "HSE06": 1.878}, {"member": "+2% strain", "note": "In r²SCAN+rVV10 and r²SCAN another form lies lower. Its own record lists a doubt.", "r²SCAN+rVV10": 1.755, "r²SCAN": 1.945, "LDA": 0.918, "HSE06": 2.067}, {"member": "+4% strain", "note": "In r²SCAN+rVV10, r²SCAN, PBEsol and LDA another form lies lower. In PBEsol and LDA its path has a deeper well, and so a climb that is greater than the barrier. Its own record lists a doubt.", "r²SCAN+rVV10": 1.763, "r²SCAN": 1.871, "LDA": 0.933, "HSE06": 2.083}], "agreement": {"margin": 0.02, "all methods": {"on_each_member's_sign": {"disagree": 0}, "on_each_pair's_order": {"agree": 5, "disagree": 1}}, "r²SCAN against r²SCAN+rVV10": {"on_each_member's_sign": {"disagree": 0}, "on_each_pair's_order": {"agree": 5, "disagree": 0, "too_close_to_tell": 1}, "mean_difference": 0.194, "mean_absolute_difference_as_percent_of_the_mean_size": 12.0, "mean_absolute_difference_in_changes_between_members_as_percent_of_their_mean_size": 37.8}, "LDA against r²SCAN+rVV10": {"on_each_member's_sign": {"disagree": 0}, "on_each_pair's_order": {"agree": 5, "disagree": 0, "too_close_to_tell": 1}, "mean_difference": -0.831, "mean_absolute_difference_as_percent_of_the_mean_size": 51.2, "mean_absolute_difference_in_changes_between_members_as_percent_of_their_mean_size": 28.5}, "HSE06 against r²SCAN+rVV10": {"on_each_member's_sign": {"disagree": 0}, "on_each_pair's_order": {"agree": 5, "disagree": 0, "too_close_to_tell": 1}, "mean_difference": 0.305, "mean_absolute_difference_as_percent_of_the_mean_size": 18.8, "mean_absolute_difference_in_changes_between_members_as_percent_of_their_mean_size": 8.4}}}]}